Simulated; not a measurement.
{"formula": "BaHfF6", "space_group": "Cmme", "property": "electronic permittivity and Born charges", "method": {"name": "HSE06 perturbation theory, with the ions held, on the structure from r²SCAN", "program": "dft", "known_error": "In our tests of HSE06 on 19 crystals without moments, the electronic permittivity was typically 2% from the measured one, and at worst 35% too low."}, "notes": ["The indices and the reflectance, at normal incidence, hold well below the gap and above the vibrations, and the polarisability is by Clausius and Mossotti's relation. A single permittivity is a mean over directions, and the single index and the reflectance follow from the mean electronic permittivity. The principal indices are listed lowest first, and the birefringence is their spread.", "Tensors have x along a and y in the plane of a and b, and a Born tensor is that of the atom at its site's listed position, with a row for each direction of the field. An element's sites are numbered in the structure's order.", "The structure's stability wasn't tested in HSE06.", "The values leave out spin–orbit coupling.", "The remaining notes are on the crystal's structure and ground state.", "The gap of a halide in r²SCAN is typically 25 to 35% too narrow, by our tests.", "With spin–orbit coupling a gap in r²SCAN is usually too narrow, so it needn't be nearer the real one than the gap without."], "values": {"electronic_permittivity": 2.33, "refractive_index": 1.53, "principal_refractive_indices": [1.515, 1.529, 1.532], "birefringence": 0.017, "reflectance_below_the_gap": 0.043, "electronic_polarisability_Å3_per_formula_unit": 8.7, "electronic_permittivity_tensor": [[2.34, 0, 0], [0, 2.35, 0], [0, 0, 2.3]], "born_charges_e": [{"site": "Ba", "mean": 2.78, "tensor": [[2.55, 0, 0], [0, 2.99, 0], [0, 0, 2.81]]}, {"site": "Hf", "mean": 4.66, "tensor": [[4.86, 0, 0], [0, 4.65, 0], [0, 0, 4.47]]}, {"site": "F1", "mean": -1.23, "tensor": [[-1.74, 0, 0], [0, -1.03, -0.37], [0, -0.38, -0.94]]}, {"site": "F2", "mean": -1.24, "tensor": [[-0.98, 0.14, -0.19], [0.19, -1.4, 0.71], [-0.21, 0.71, -1.35]]}]}, "structure": {"cell": {"a": 7.578, "b": 11.487, "c": 5.459}, "sites": [["Ba", "4g", 0, 0.25, 0.4375], ["Hf", "4a", 0.25, 0, 0], ["F", "8m", 0, 0.0656, 0.1571], ["F", "16o", 0.1922, 0.1259, 0.7525]], "relaxed_in": "r²SCAN", "starting_structure": "a calculated one from the Materials Project"}, "ground_state": {"method": "r²SCAN", "program": "dft", "energy_above_hull_meV_per_atom": 9, "magnetic_order": "none"}, "notes_on_the_results": {"notes": ["The remaining notes are on the crystal's structure and ground state.", "The crystal lies 9 meV per atom above another structure of this formula, one built by analogy with a form of BaZrF₆, in space group P2_1/c."]}, "run_times": {"this_property": ["HSE06 single point (16 atoms, 16 k-points): 11 s on 16 vCPUs (AMD EPYC).", "HSE06 DFPT permittivity and Born charges with their ground state (16 atoms, 16 k-points, further k-points of its own for the field's response): 51 s on 16 vCPUs (AMD EPYC).", "Together these used 17 vCPU-minutes."]}}